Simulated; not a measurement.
{"formula": "HfTiO4", "space_group": "P-1", "property": "barrier to an ion's migration", "of": {"ion": "O", "charge": -2, "mechanism": "vacancy", "path": "the easiest"}, "method": {"name": "HSE06 in a supercell, on paths from nudged elastic bands in the learned potential PET-MAD", "program": "The DFT code, with UPET 0.3.1 and ASE 3.30 for the paths", "known_error": "In our tests on 21 barriers of charged defects in insulators, nearly all of them vacancies, HSE06 missed the measured one by 0.16 eV on average and was too low in 17, where r²SCAN missed by 0.13 eV."}, "notes": ["The barrier is the least energy, above the lowest form of one isolated vacancy, at which the hops that were found join into an endless path. The energy to make the vacancy, its binding to other defects, and zero-point motion are left out.", "The supercell has 72 atoms and repeats every 9.0 Å, with the crystal's lattice held. The vacancy is made by removing O²⁻, against a uniform background charge, so no polaron goes with it. The lattice is r²SCAN's, and HSE06's own could give another barrier. The potential has no notion of charge, so its own energies may be those of another charge.", "The potential's own values come from structures that the learned potential PET-MAD relaxed and DFT didn't. The potential was trained on r²SCAN, and has no notion of charge.", "HSE06 samples the supercell's whole zone with one special k-point.", "The limiting hop is that of DFT's path, and needn't be the one that sets the potential's own barrier.", "Within one search, any second potential only recalculates the energies, with no atom moved, and its figures aren't given here.", "An element's sites are numbered in the order in which the structure lists them.", "Fixed settings of the search for hops, unless a run says otherwise: BFGS relaxes the defect's forms to 0.015 eV/Å or for 150 steps, whichever comes first. A band starts with 5 to 9 images between its ends, and has springs of 1 eV/Å² and the improved tangent. FIRE moves it to 0.3 eV/Å or for 25 steps, and then, with its top image climbing and looser limits for the others, to 0.04 eV/Å or for 80 steps. A band that passes a resting place is split there. A top image that hasn't settled is then moved on its own, by BFGS. A hop is given up if its ends relax to other places, if over 0.12 eV/Å is left on its top image, or if an atom jumps over 2.2 Å between images. In a larger cell BFGS relaxes each form and saddle to 0.01 eV/Å or for 110 steps, with a saddle kept from moving along its band. Any band still running 120 minutes into the search is stopped, and so is any relaxation at 180 minutes.", "Fixed settings of DFT's correction of a hop: it takes up to 10 quasi-Newton steps, which start from the potential's force constants and move no atom over 0.2 Å. They end once the next is predicted to change the energy by under 0.02 eV, or 0.06 after the last that is allowed, and that change is added. A saddle whose first forces reach 0.15 eV/Å (rms) is also tested by a step off it, if any step is left. HSE06 takes its own such steps after the semilocal functional's, from that one's geometry and force constants wherever it has settled the cell.", "The values leave out spin–orbit coupling.", "The remaining notes are on the crystal's structure and ground state.", "In a wide-gap oxide of Ti, V, Nb, Ta, Mo or W, the gap in r²SCAN is typically 0 to 15% below the measured edge of absorption, by our tests."], "caution": "Some of these results are doubtful; see the notes after them.", "structure": {"cell": {"a": 4.88, "b": 5.021, "c": 5.354, "alpha": 94.65, "beta": 92.22, "gamma": 94.22}, "sites": [["Hf", "2i", 0.0248, 0.2801, 0.2184], ["Ti", "2i", 0.473, 0.2427, 0.6911], ["O", "2i", 0.218, 0.0831, 0.8826], ["O", "2i", 0.2474, 0.5915, 0.0779], ["O", "2i", 0.2557, 0.524, 0.5628], ["O", "2i", 0.291, 0.0434, 0.3849]], "relaxed_in": "r²SCAN", "starting_structure": "an ordered model of a disordered alloy, made by putting other elements into a structure from the Materials Project or the Crystallography Open Database and relaxing it with the learned potential PET-OMat"}, "values": {"barrier_eV": 0.56, "path_crosses_the_crystal": "along [1 −1 0]", "hops_calculated_in_DFT": [{"between": "O4 and O4", "length_Å": 2.43, "saddle_above_the_lowest_form_eV": 0.26}, {"between": "O3 and O3", "length_Å": 2.55, "saddle_above_the_lowest_form_eV": 0.53}, {"between": "O4 and O3", "length_Å": 2.54, "saddle_above_the_lowest_form_eV": 0.56}], "energy_above_the_lowest_form_eV": {"O4": 0.0, "O1": 0.24, "O3": 0.3, "O2": 0.55}, "neighbours_of_the_moving_ion": {"at_the_limiting_saddle": "1 Ti at 1.81 Å and 1 Hf at 1.95 Å", "nearest_other_atom_there": "O at 2.60 Å", "nearest_Ti_there_had_they_not_moved": "1.64 Å", "nearest_Ti_when_it_is_on_its_lattice_site": "2 at 1.98 to 2.27 Å"}, "by_the_learned_potential_alone": {"barrier_without_size_correction_eV": null, "energies_along_the_limiting_hop_without_size_correction_eV": [0.0, 0.17, 0.41, 0.57, 0.63, 0.57, 0.35], "limiting_hop_bows_by_Å": 0.0}}, "ground_state": {"method": "r²SCAN", "program": "dft", "energy_above_hull_meV_per_atom": 16, "magnetic_order": "none"}, "notes_on_the_results": {"notes": ["As the potential relaxes it in this supercell, without DFT, the vacancy is lowest at O4. It is 0.28 eV higher at O1, 0.35 eV higher at O3 and 0.56 eV higher at O2.", "The barrier isn't corrected for the strain between the defect and its periodic copies, which is often worth 0.1 eV. The potential's correction, from a cell of 288 atoms (15.1 Å), wasn't applied, since the potential is too far from HSE06 here.", "For comparison, r²SCAN by the DFT code puts the limiting saddle 0.59 eV above the same form of the vacancy, in the same supercell, where HSE06 has 0.56.", "On the vacancy as r²SCAN had relaxed it, HSE06 found forces of 0.19 eV/Å (rms), and took 1 step, which moved atoms by up to 0.06 Å. On the saddle as r²SCAN had relaxed it, HSE06 found forces of 0.19 eV/Å (rms), and took 1 step, which moved atoms by up to 0.06 Å.", "The potential's own barrier has no value, since the top of a hop that may decide the barrier changes from 0.70 to 0.43 eV between supercells of 72 and 288 atoms. Taken as they stand, its energies give 0.70 eV in this supercell.", "The search follows a limited number of forms and hops, and can miss a lower path. Of 30 candidate hops, 19 were followed to a saddle, and 1 of those proved to be several hops in a row."]}, "run_times": {"this_property": ["HSE06 single point, 18 runs: from 7 s (12 atoms, 24 k-points) to 45 s (71 atoms, 1 k-point, charged cell) on 16 vCPUs (AMD EPYC), summing to 10 min.", "r²SCAN single point, 15 runs: from 5 s (12 atoms, 24 k-points) to 24 s (71 atoms, 1 k-point, charged cell) on 4 vCPUs (AMD EPYC), summing to 4.9 min.", "The learned potential PET-MAD, relaxations and nudged elastic bands for a vacancy's hops (71 atoms, at least 19 paths, minima and saddles relaxed again with 287 atoms): 55 min on 16 vCPUs (Intel Xeon).", "The learned potential PET-MAD, finite-difference Hessian to precondition DFT's steps, 7 runs (71 atoms): 63 to 95 s each on 4 vCPUs (AMD EPYC), summing to 8.9 min.", "Together these used 18 vCPU-hours."]}}